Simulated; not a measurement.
{"formula": "SrNiN", "space_group": "Pnma", "property": "relaxed structure and formation energy", "method": {"name": "r²SCAN", "program": "dft", "known_error": "On magnetic metals in our tests, it missed measured formation enthalpies by 0.08 eV per atom and volumes by 2% on average. Its competing phases and elements may have used any of our builds. Put on one zero, their energies agreed within 0.13 meV per atom in nine of ten, but about one magnetic run in fifty ended in another state."}, "notes": ["A learned potential took the relaxation's first steps, and DFT finished it. No distortion of lower symmetry was looked for, except any that an order of spins or orbitals brings, so the crystal may be unstable against one.", "The hull is built from a list of measured and predicted phases of these elements, in the same method. Most of those were relaxed by a learned potential and then loosely by DFT, which in a few left the potential's cell as it was.", "In our tests the cohesive energies of 22 transition metals missed by 0.4 eV per atom on average, and a compound carries its elements' errors in proportion.", "A label such as Sr1 counts that element's sites, in the structure's order.", "r²SCAN can give a metal moments that are too large, or that the real one lacks, and can choose the wrong order."], "caution": "Some of these results are doubtful; see the notes after them.", "values": {"formation_energy_eV_per_atom": -0.651, "energy_above_hull_meV_per_atom": 0, "cohesive_energy_eV_per_atom": 4.4, "band_gap_eV": 0.0, "states_at_fermi_level_per_eV_per_atom": 0.07, "unenhanced_sommerfeld_coefficient_mJ_per_K2_per_mol_of_atoms": 0.15, "density_g_per_cm3": 5.11, "volume_Å3_per_atom": 17.36, "magnetic_order": "ferrimagnetic", "kind_of_order_is_decided_in_this_method": false, "net_moment_μB_per_formula_unit": 0.33, "dimensions_of_bonding": 3, "is_polar": false, "nearest_neighbours_Å": {"Ni–N": 1.76, "Sr–N": 2.62}, "neighbours": {"Sr1": "4 N (1 at 2.62, 1 at 2.63 and 2 at 2.68 Å) and 8 Ni at 3.05 to 3.38 Å", "Sr2": "4 N at 2.63 to 2.75 Å and 7 Ni at 3.13 to 3.32 Å", "Ni1": "2 N at 1.76 Å (180° apart) and 8 Sr at 3.13 to 3.32 Å", "Ni2": "2 N at 1.78 and 1.82 Å (178° apart), 1 Ni at 2.36 Å and 7 Sr at 3.05 to 3.38 Å", "N1": "2 Ni at 1.82 Å (81° apart) and 4 Sr (1 at 2.62, 1 at 2.63 and 2 at 2.75 Å) [NNi₂Sr₄ octahedron, angles 81 to 103°]", "N2": "2 Ni at 1.76 and 1.78 Å (178° apart) and 4 Sr at 2.63 to 2.70 Å [NNi₂Sr₄ octahedron, angles 84 to 94°]"}, "shortest_distances_of_other_pairs_Å": {"Sr–Sr": 3.64}, "lowest_mixture_of_other_formulas": [{"formula": "Sr2Ni3N2", "space_group": "Cmce", "share_of_atoms": 0.583, "formation_energy_eV_per_atom": -0.536, "structure_is_by_analogy": true}, {"formula": "Sr2NiN2", "space_group": "I4/mmm", "share_of_atoms": 0.417, "formation_energy_eV_per_atom": -0.727}], "energy_above_that_mixture_meV_per_atom": -36}, "structure": {"cell": {"a": 9.071, "b": 13.212, "c": 5.215}, "sites": [["Sr", "4c", 0.0082, 0.25, 0.0059], ["Sr", "8d", 0.1676, 0.5867, 0.5227], ["Ni", "4a", 0, 0, 0], ["Ni", "8d", 0.1602, 0.1606, 0.5356], ["N", "4c", 0.2401, 0.25, 0.3086], ["N", "8d", 0.0801, 0.0776, 0.7647]], "relaxed_in": "r²SCAN", "before_relaxation": {"source": "a calculated one from the Materials Project", "space_group": "Pnma", "cell": {"a": 9.088, "b": 13.204, "c": 5.208}, "sites": [["Sr", "4c", 0.0082, 0.25, 0.0071], ["Sr", "8d", 0.1677, 0.5877, 0.5226], ["Ni", "4a", 0, 0, 0], ["Ni", "8d", 0.1595, 0.1616, 0.539], ["N", "4c", 0.2406, 0.25, 0.3087], ["N", "8d", 0.0798, 0.0773, 0.7656]]}}, "notes_on_the_results": {"notes": ["The states at the Fermi level are averaged over about 0.1 eV. Its bands overlap so little that this average may be what gives it most of them, so they and the Sommerfeld coefficient are only rough.", "Through its 4 N, each Sr shares edges with 2 Sr, and corners with 8 Sr (Sr–N–Sr 85 to 176°). That count leaves out Ni.", "The formation energy is relative to fcc Sr (ferromagnetic in r²SCAN, unlike the real metal; the moments lower that metal by about 8 meV per Sr atom), ferromagnetic fcc Ni and N₂ molecules.", "Another structure of this formula, one built by analogy with a form of CaNiN, in space group P4_2/mmc, lies 17 meV per atom above the crystal.", "The relaxed crystal is itself among the listed phases, one from the Materials Project, and the Materials Project or the COD lists a sample in its space group.", "The magnetic order is undecided, since the lowest states are too close to rank with confidence.", "In its magnetic order, a distortion shifts atoms by up to 0.02 Å, which is averaged out in the structure that is given.", "It has no gap, as the valence and conduction bands overlap, by at least 0.03 eV.", "Its bands, in r²SCAN, touch or overlap only slightly, and that functional can close a real gap."]}, "run_times": {"relaxation_and_ground_state": ["The learned potential PET-OMat, first guess at the structure, which DFT may not use (36 atoms): 8 s on 4 vCPUs (Intel Xeon).", "r²SCAN single point (36 atoms, 16 k-points, spin-polarised): 92 s on 4 vCPUs (AMD EPYC).", "r²SCAN single point, 31 runs: from 18 s (36 atoms, 96 k-points, light settings) to 4.6 min (36 atoms, 96 k-points, spin-polarised, light settings) on 16 vCPUs, summing to 58 min.", "r²SCAN relaxation, 6 runs (36 atoms, 60 k-points, spin-polarised, 5 steps): 57 s to 4.1 min each on 16 vCPUs (AMD EPYC), summing to 13 min.", "r²SCAN single point, 11 runs (spin-polarised, light settings): from 2.3 min (36 atoms, 96 k-points) to 20 min (72 atoms, 48 k-points) on 16 vCPUs, summing to 75 min.", "r²SCAN single point, 14 runs (36 atoms, 96 k-points, spin-polarised, light settings): 2.2 to 34 min each on 32 vCPUs, summing to 3.9 h.", "r²SCAN single point, with its SCF unconverged, 10 runs (36 atoms, 96 k-points, spin-polarised, light settings): 7.6 to 20 min each on 16 vCPUs (AMD EPYC), summing to 2.5 h.", "r²SCAN single point with band energies, 4 runs (36 atoms, 144 k-points, spin-polarised): from 2.4 min (bands at 2 k-points) to 5.3 min (bands at 88 k-points) on 16 vCPUs (AMD EPYC), summing to 14 min.", "Together these used 206 vCPU-hours."]}}